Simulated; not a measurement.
{"series": "Core levels after adsorption of SiF4 on the bare nonpolar faces of hexagonal semiconductors", "what_changes": "the compound", "about": "These values are gathered from the members' own records, and the series may have further members that aren't given here. A pair of members is compared in the methods that have both. The methods disagree on it if two put it in opposite orders, each by more than any stated margin, and it's otherwise too close to tell if one is within that margin. Signs are counted likewise. A percentage is null where the mean size is within the margin. Agreement between methods doesn't show that they're right.", "quantities": [{"quantity": "Si 2p3/2 binding energy from the clean face's vacuum level, in eV", "methods_and_checks": ["Plane-wave PAW DFT in VASP 6.6.1, as the difference of total energies with and without a core hole, corrected on a surface for the hole's periodic images. Each functional takes the same structure, which r²SCAN+rVV10 in our DFT code relaxed, mostly from a learned potential's proposal. Each element's binding energies are tied to one measured line, so the functionals' agreement on their size shows little, and it's their changes between members that test them. The runs have a frozen core, and on our test molecules r²SCAN's 2p shifts of Al, Si, P and S were on average 6 to 7% larger than all-electron PySCF's, by up to 0.6 eV, and some metals' were off by as large a share or more. A small shift whose initial- and final-state parts nearly cancel can be off by a larger one. A member with unlike atoms of an element gives the sort that its note names. Unless the quantity names an element, that atom can be of another element from one member to the next, as the one that binds comes first. Outside metals each face has its own zero, its vacuum level, so a change of binding energy between faces includes that of their potentials, and spectra wouldn't show it as it stands. Members can differ in their site and coverage, and their own records have the known errors."], "members": [{"member": "bare AlN(10-10)", "note": "2p3/2 of Si in SiF4, bonded to 4 F; its own record has a doubt; its sort is unchecked against measurements. Its energy was slow to settle, probably as electrons drifted into a level that the hole pulls down, so every functional's value may include some or all of that transfer.", "HSE06": 111.86, "PBEsol": 111.16}, {"member": "bare GaN(10-10)", "note": "2p3/2 of Si in SiF4, bonded to 4 F, and to N of the surface; its own record has a doubt; its sort is unchecked against measurements", "r²SCAN": 108.63, "HSE06": 108.67, "PBEsol": 108.37}]}, {"quantity": "shift from free SiF4's Si bonded to 4 F, in eV", "methods_and_checks": ["Plane-wave PAW DFT in VASP 6.6.1, as the difference of total energies with and without a core hole, corrected on a surface for the hole's periodic images. Each functional takes the same structure, which r²SCAN+rVV10 in our DFT code relaxed, mostly from a learned potential's proposal. Each element's binding energies are tied to one measured line, so the functionals' agreement on their size shows little, and it's their changes between members that test them. The runs have a frozen core, and on our test molecules r²SCAN's 2p shifts of Al, Si, P and S were on average 6 to 7% larger than all-electron PySCF's, by up to 0.6 eV, and some metals' were off by as large a share or more. A small shift whose initial- and final-state parts nearly cancel can be off by a larger one. A member with unlike atoms of an element gives the sort that its note names. Unless the quantity names an element, that atom can be of another element from one member to the next, as the one that binds comes first. Outside metals each face has its own zero, its vacuum level, so a change of binding energy between faces includes that of their potentials, and spectra wouldn't show it as it stands. Members can differ in their site and coverage, and their own records have the known errors."], "members": [{"member": "bare AlN(10-10)", "note": "2p3/2 of Si in SiF4, bonded to 4 F; counted from free SiF4's Si bonded to 4 F; its own record has a doubt; its sort is unchecked against measurements. Its energy was slow to settle, probably as electrons drifted into a level that the hole pulls down, so every functional's value may include some or all of that transfer.", "HSE06": -0.12, "PBEsol": -0.43}, {"member": "bare GaN(10-10)", "note": "2p3/2 of Si in SiF4, bonded to 4 F, and to N of the surface; counted from free SiF4's Si bonded to 4 F; its own record has a doubt; its sort is unchecked against measurements", "r²SCAN": -3.25, "HSE06": -3.31, "PBEsol": -3.23}]}, {"quantity": "F 1s binding energy from the clean face's vacuum level, in eV", "methods_and_checks": ["Plane-wave PAW DFT in VASP 6.6.1, as the difference of total energies with and without a core hole, corrected on a surface for the hole's periodic images. Each functional takes the same structure, which r²SCAN+rVV10 in our DFT code relaxed, mostly from a learned potential's proposal. Each element's binding energies are tied to one measured line, so the functionals' agreement on their size shows little, and it's their changes between members that test them. The runs have a frozen core, and on our test molecules r²SCAN's 2p shifts of Al, Si, P and S were on average 6 to 7% larger than all-electron PySCF's, by up to 0.6 eV, and some metals' were off by as large a share or more. A small shift whose initial- and final-state parts nearly cancel can be off by a larger one. A member with unlike atoms of an element gives the sort that its note names. Unless the quantity names an element, that atom can be of another element from one member to the next, as the one that binds comes first. Outside metals each face has its own zero, its vacuum level, so a change of binding energy between faces includes that of their potentials, and spectra wouldn't show it as it stands. Members can differ in their site and coverage, and their own records have the known errors."], "members": [{"member": "bare AlN(10-10)", "note": "1s of F in SiF4, bonded to Si, and to Al of the surface; its own record has a doubt; its sort is unchecked against measurements. Its energy was slow to settle, probably as electrons drifted into a level that the hole pulls down, so every functional's value may include some or all of that transfer.", "HSE06": 694.52, "PBEsol": 694.33}, {"member": "bare GaN(10-10)", "note": "1s of F in SiF4, bonded to Si, and to Ga of the surface; the mean of 1 at 690.61 and 1 at 691.20 in r²SCAN; its own record has a doubt; its sort is unchecked against measurements", "r²SCAN": 690.9, "HSE06": 690.8, "PBEsol": 690.86}]}, {"quantity": "shift from free SiF4's F bonded to Si, in eV", "methods_and_checks": ["Plane-wave PAW DFT in VASP 6.6.1, as the difference of total energies with and without a core hole, corrected on a surface for the hole's periodic images. Each functional takes the same structure, which r²SCAN+rVV10 in our DFT code relaxed, mostly from a learned potential's proposal. Each element's binding energies are tied to one measured line, so the functionals' agreement on their size shows little, and it's their changes between members that test them. The runs have a frozen core, and on our test molecules r²SCAN's 2p shifts of Al, Si, P and S were on average 6 to 7% larger than all-electron PySCF's, by up to 0.6 eV, and some metals' were off by as large a share or more. A small shift whose initial- and final-state parts nearly cancel can be off by a larger one. A member with unlike atoms of an element gives the sort that its note names. Unless the quantity names an element, that atom can be of another element from one member to the next, as the one that binds comes first. Outside metals each face has its own zero, its vacuum level, so a change of binding energy between faces includes that of their potentials, and spectra wouldn't show it as it stands. Members can differ in their site and coverage, and their own records have the known errors."], "members": [{"member": "bare AlN(10-10)", "note": "1s of F in SiF4, bonded to Si, and to Al of the surface; counted from free SiF4's F bonded to Si; its own record has a doubt; its sort is unchecked against measurements. Its energy was slow to settle, probably as electrons drifted into a level that the hole pulls down, so every functional's value may include some or all of that transfer.", "r²SCAN": 0.0, "HSE06": -0.04}, {"member": "bare GaN(10-10)", "note": "1s of F in SiF4, bonded to Si, and to Ga of the surface; the mean of 1 at -3.96 and 1 at -3.37 in r²SCAN; counted from free SiF4's F bonded to Si; its own record has a doubt; its sort is unchecked against measurements", "r²SCAN": -3.67, "HSE06": -3.75, "PBEsol": -3.66}]}, {"quantity": "shift from the substrate's own line, of a surface atom that the species has changed, in eV", "methods_and_checks": ["Plane-wave PAW DFT in VASP 6.6.1, as the difference of total energies with and without a core hole, corrected on a surface for the hole's periodic images. Each functional takes the same structure, which r²SCAN+rVV10 in our DFT code relaxed, mostly from a learned potential's proposal. Each element's binding energies are tied to one measured line, so the functionals' agreement on their size shows little, and it's their changes between members that test them. The runs have a frozen core, and on our test molecules r²SCAN's 2p shifts of Al, Si, P and S were on average 6 to 7% larger than all-electron PySCF's, by up to 0.6 eV, and some metals' were off by as large a share or more. A small shift whose initial- and final-state parts nearly cancel can be off by a larger one. A member with unlike atoms of an element gives the sort that its note names. Unless the quantity names an element, that atom can be of another element from one member to the next, as the one that binds comes first. Outside metals each face has its own zero, its vacuum level, so a change of binding energy between faces includes that of their potentials, and spectra wouldn't show it as it stands. Members can differ in their site and coverage, and their own records have the known errors."], "members": [{"member": "bare AlN(10-10)", "note": "2p3/2 of surface Al bonded to 3 N, and to F of the species; its sort is unchecked against measurements", "r²SCAN": 0.92, "HSE06": 0.97, "PBEsol": 0.87}, {"member": "bare GaN(10-10)", "note": "2p3/2 of surface Ga bonded to 3 N, and to F of the species; the mean of 1 at 0.59 and 1 at 1.12 in r²SCAN; its own record has a doubt; its sort is unchecked against measurements", "r²SCAN": 0.86, "HSE06": 0.93, "PBEsol": 0.8}], "agreement": {"margin": 0.1, "all methods": {"on_each_member's_sign": {"agree": 2, "disagree": 0}, "on_each_pair's_order": {"agree": 0, "disagree": 0, "too_close_to_tell": 1}}, "HSE06 against r²SCAN": {"on_each_member's_sign": {"agree": 2, "disagree": 0}, "on_each_pair's_order": {"agree": 0, "disagree": 0, "too_close_to_tell": 1}, "mean_difference": 0.06, "mean_absolute_difference_as_percent_of_the_mean_size": 6.7, "mean_absolute_difference_in_changes_between_members_as_percent_of_their_mean_size": null}, "PBEsol against r²SCAN": {"on_each_member's_sign": {"agree": 2, "disagree": 0}, "on_each_pair's_order": {"agree": 0, "disagree": 0, "too_close_to_tell": 1}, "mean_difference": -0.055, "mean_absolute_difference_as_percent_of_the_mean_size": 6.2, "mean_absolute_difference_in_changes_between_members_as_percent_of_their_mean_size": null}}}]}